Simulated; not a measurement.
{"formula": "FrCoPO4", "space_group": "Pna2_1", "property": "electric field gradients and quadrupole couplings", "method": {"name": "r²SCAN+U (U = 2.3 eV on Co)", "program": "dft", "known_error": "In our tests on 74 crystals, none a known magnet or with a U, 83 quadrupole couplings lay typically 10% from the measured ones, but small ones can be far off, and in four salts with nearly degenerate d orbitals Fe's Mössbauer splittings were mostly 1.6 to 3 times too large."}, "notes": ["The gradients are for atoms at rest. Vzz is the tensor's principal value of largest size. A coupling is the size of eQVzz/h, for the isotope's tabulated quadrupole moment Q (Stone, IAEA, INDC(NDS)-0833, 2021). A site's number counts its element's sites in the structure's order.", "We haven't compared a gradient at Fr with measurement, so the known error doesn't cover it.", "The gradients are those of the magnetic state, whose order, uneven filling of the orbitals or slight distortion can give a site a gradient or an asymmetry that the structure's symmetry forbids. Where it makes a site's atoms differ, the largest is given. An NQR line leaves out the hyperfine field of that order, which would split it.", "The values leave out spin–orbit coupling.", "The remaining notes are on the crystal's structure and ground state.", "Nearly all the compounds of Fr from which the hull is built are copies of like elements' compounds, so a missing competing phase is likelier than usual.", "In our tests on oxides, the gap in r²SCAN with a U missed measured ones by 0.5 eV on average, and was about as often too wide as too narrow.", "r²SCAN+U can choose the wrong magnetic order, or give one to a crystal that really has none."], "caution": "Some of these results are doubtful; see the notes after them.", "structure": {"cell": {"a": 9.535, "b": 9.413, "c": 5.469}, "sites": [["Fr", "4a", 0.0034, 0.2001, 0], ["Co", "4a", 0.1708, 0.5838, 0.0065], ["P", "4a", 0.1911, 0.4108, 0.5068], ["O", "4a", 0.0318, 0.3907, 0.5106], ["O", "4a", 0.2383, 0.7735, 0.0957], ["O", "4a", 0.235, 0.5336, 0.6782], ["O", "4a", 0.2416, 0.4456, 0.2449]], "relaxed_in": "r²SCAN+U (U = 2.3 eV on Co)", "starting_structure": "a guess, made by putting other elements into another crystal's structure, with its cell estimated from like compounds, by learned potentials and a fit to DFT's volumes"}, "values": {"sites": {"Fr": {"Vzz_1e21_V_per_m2": 19.6, "asymmetry": 0.81}, "Co": {"Vzz_1e21_V_per_m2": -0.77, "asymmetry": 0.77, "Vzz_axis": "at 76° to its shortest bond (to O)", "isotope": "59Co", "quadrupole_coupling_size_MHz": 7.84, "highest_NQR_line_MHz": 1.57}, "P": {"Vzz_1e21_V_per_m2": 0.39, "asymmetry": 0.35}, "O1": {"Vzz_1e21_V_per_m2": 10.3, "asymmetry": 0.03, "isotope": "17O", "quadrupole_coupling_size_MHz": 6.4, "highest_NQR_line_MHz": 1.92}, "O2": {"Vzz_1e21_V_per_m2": 9.93, "asymmetry": 0.18, "isotope": "17O", "quadrupole_coupling_size_MHz": 6.14, "highest_NQR_line_MHz": 1.83}, "O3": {"Vzz_1e21_V_per_m2": 9.22, "asymmetry": 0.25, "isotope": "17O", "quadrupole_coupling_size_MHz": 5.7, "highest_NQR_line_MHz": 1.69}, "O4": {"Vzz_1e21_V_per_m2": 9.21, "asymmetry": 0.25, "isotope": "17O", "quadrupole_coupling_size_MHz": 5.7, "highest_NQR_line_MHz": 1.69}}}, "ground_state": {"method": "r²SCAN+U", "program": "dft", "energy_above_hull_meV_per_atom": 0, "magnetic_order": "antiferromagnetic"}, "notes_on_the_results": {"notes": ["By Löwdin's projections, Co's d orbitals hold 7.23 electrons, and dxy + dx²−y² − (dxz + dyz)/2 − dz² is −0.01, with z along the axis of Vzz. These counts move charge from anions to cations, so they compare only between sites with like neighbours, and to about 0.03 electron. A positive imbalance makes Vzz more positive, but uneven p orbitals, which aren't counted, often outweigh it.", "Where the asymmetry is near 1, Vzz's sign and axis say little.", "The remaining notes are on the crystal's structure and ground state.", "The electrons with a U may settle in several states, and this is the lowest that a search found in this cell."]}, "run_times": {"this_property": ["r²SCAN+U single point with electric field gradients (28 atoms, 90 k-points, spin-polarised): 3.0 min on 16 vCPUs (Intel Xeon).", "r²SCAN+U single point (28 atoms, 90 k-points, spin-polarised): 1.9 min on 16 vCPUs (AMD EPYC).", "Together these used 80 vCPU-minutes."]}}